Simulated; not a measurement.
{"formula": "Sn", "space_group": "P6/mmm", "property": "orbital make-up of the electronic states", "method": {"name": "r²SCAN, with Löwdin's projections of the states", "program": "our DFT code", "known_error": "In our tests on 61 crystals, our DFT code and VASP agreed within 0.05 eV on a centre and 1 point on a share nine times in ten, but another choice of orbitals often changes a share by 10 to 60% of itself, and typically moves a centre by 0.1 eV, or by 0.3 for an early metal's d and 0.7 for a metal's p."}, "notes": ["Our DFT code projects the states on free atoms' orbitals, made orthogonal by Löwdin's method, and our own script averages over energy, so counts and shares are approximate.", "A shell's centre is the mean energy of the middle 80% of its filled states, over all its element's atoms, and its marks are the means around their 10% and 90% points. Its count includes its share of the bonds, so a formally empty shell has one too.", "Energies are from the Fermi level, and states are counted down to −17 eV. A shell may have gaps between its marks, so its centre is a mean and needn't be a level. Weight in a distant band can pull a mark far out, and the centre too.", "Densities of states are of both spins, and are converged to about 5%, except beside narrow peaks and in dips. Those at the Fermi level are averaged over about 0.1 eV, so beside a steep edge they take in its tail.", "The rest of the states lies in shells that aren't named, such as most elements' outer s, or in no orbital, as between the atoms.", "These states are calculated without spin–orbit coupling, which would split Sn 5p.", "The remaining notes are on the crystal's structure and ground state.", "r²SCAN puts grey tin, the reference for Sn, about 0.1 eV per atom too far below white tin, the metal (against the real difference in Mehl et al., arXiv:2010.07168). So a metal's formation energy can be about 0.1 eV too high for each Sn atom, as our fit to measured intermetallics also finds, with a wide scatter. That changes its energy above the hull only where elemental Sn is a competing phase."], "caution": "The crystal's structure or ground state is in some doubt; see the notes after the results.", "values": {"filled_shells": {"Sn 5s": {"electrons_per_atom": 1.6, "centre_eV": -6.9, "lower_mark_eV": -10.1, "upper_mark_eV": -2.4}, "Sn 5p": {"electrons_per_atom": 2.4, "centre_eV": -3.24, "lower_mark_eV": -8.4, "upper_mark_eV": -0.6}}, "states_at_the_fermi_level_per_eV_per_atom": 0.47, "mean_states_per_eV_per_atom_in_ranges_from_the_fermi_level": {"−1.5 to 0 eV": 0.49, "−0.3 to 0 eV": 0.45, "0 to 0.3 eV": 0.47, "0 to 1.5 eV": 0.48}, "shares_at_the_fermi_level_percent": {"Sn 5p": 80, "Sn 5s": 17, "the rest": 3}, "states_at_the_fermi_level_per_eV_per_atom_of_its_element": {"Sn 5s": 0.08, "Sn 5p": 0.38}}, "structure": {"cell": {"a": 3.241, "c": 3.025}, "sites": [["Sn", "1a", 0, 0, 0]], "relaxed_in": "r²SCAN", "starting_structure": "a calculated one from the Open Quantum Materials Database"}, "ground_state": {"method": "r²SCAN", "program": "our DFT code", "energy_above_hull_meV_per_atom": 136, "magnetic_order": "none"}, "notes_on_the_results": {"notes": ["Within 1.5 eV of the Fermi level the density of states, per eV and atom and averaged over about 0.1 eV, is highest (0.60) at the lower end of that range. Within 1.5 eV of the Fermi level it is lowest (0.45) at −0.30 eV.", "The remaining notes are on the crystal's structure and ground state.", "Another structure of this formula, a measured one (COD 9008568) in space group Fd-3m, lies 135 meV per atom below the crystal."]}, "run_times": {"this_property": ["Our DFT code, r²SCAN single point with density of states (1 atom, 2,028 k-points, 11,638-point k-mesh for the density of states): 5 s on 4 vCPUs (AMD EPYC)."]}}